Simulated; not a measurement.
{"formula": "Ca4Pt", "space_group": "Pm-3m", "property": "relaxed structure and formation energy", "method": {"name": "r²SCAN", "program": "our DFT code", "known_error": "On alloys and other crystals with few anions or none in our tests, it missed measured formation enthalpies by 0.05 eV per atom and volumes by 1.5% on average. Its competing phases and elements may have used any of our builds. Put on one zero, their energies agreed within 0.13 meV per atom in nine of ten, but about one magnetic run in fifty ended in another state."}, "notes": ["A learned potential took the relaxation's first steps, and DFT finished it. No distortion of lower symmetry was looked for, except any that an order of spins or orbitals brings, so the crystal may be unstable against one.", "The values with spin–orbit coupling rest on a further run, with no atom moved. All the others leave it out. In our tests on six compounds, our DFT code and VASP differed by 0.01 eV per atom on average in the coupling's effect on the formation energy.", "The hull is built from a list of measured and predicted phases of these elements, in the same method. Most of those were relaxed by a learned potential and then loosely by DFT, which in a few left the potential's cell as it was.", "In our tests the cohesive energies of 22 transition metals missed by 0.4 eV per atom on average, and a compound carries its elements' errors in proportion.", "The states at the Fermi level are averaged over about 0.1 eV.", "A label such as Ca1 counts that element's sites, in the structure's order.", "The formation energy is relative to fcc Ca and fcc Pt."], "structure": {"cell": {"a": 5.658}, "sites": [["Ca", "1a", 0, 0, 0], ["Ca", "3c", 0, 0.5, 0.5], ["Pt", "1b", 0.5, 0.5, 0.5]], "relaxed_in": "r²SCAN", "before_relaxation": {"source": "a calculated one from the Alexandria database", "space_group": "Pm-3m", "cell": {"a": 5.663}, "sites": [["Ca", "1a", 0, 0, 0], ["Ca", "3c", 0, 0.5, 0.5], ["Pt", "1b", 0.5, 0.5, 0.5]]}}, "values": {"formation_energy_eV_per_atom": -0.473, "energy_above_hull_meV_per_atom": 45, "cohesive_energy_eV_per_atom": 3.28, "band_gap_eV": 0.0, "states_at_fermi_level_per_eV_per_atom": 0.61, "unenhanced_sommerfeld_coefficient_mJ_per_K2_per_mol_of_atoms": 1.43, "density_g_per_cm3": 3.26, "volume_Å3_per_atom": 36.22, "magnetic_order": "none", "formation_energy_with_spin_orbit_eV_per_atom": -0.447, "band_gap_with_spin_orbit_eV": 0.0, "states_at_fermi_level_with_spin_orbit_per_eV_per_atom": 0.63, "dimensions_of_bonding": 3, "is_polar": false, "nearest_neighbours_Å": {"Ca–Pt": 2.83, "Ca–Ca": 4.0}, "neighbours": {"Ca1": "12 Ca at 4.00 Å [cuboctahedron]", "Ca2": "2 Pt at 2.83 Å (180° apart) and 12 Ca at 4.00 Å", "Pt": "6 Ca at 2.83 Å [octahedron]"}, "lowest_mixture_of_other_formulas": [{"formula": "Ca5Pt", "space_group": "Pnma", "share_of_atoms": 0.72, "formation_energy_eV_per_atom": -0.432, "structure_is_by_analogy": true}, {"formula": "Ca5Pt2", "space_group": "C2/c", "share_of_atoms": 0.28, "formation_energy_eV_per_atom": -0.738, "structure_is_from": "the Materials Project"}], "energy_above_that_mixture_meV_per_atom": 45}, "notes_on_the_results": {"notes": ["Another structure of this formula, one from Alexandria in space group Cmce, lies 19 meV per atom below the crystal. That structure has a formation energy of −0.492 eV per atom and 36.7 Å³ per atom, and is listed with 10 atoms in its primitive cell. On its own mesh of k-points, that structure's gap is zero in r²SCAN.", "No lower state came from starting with parallel or opposed spins."]}, "run_times": {"relaxation_and_ground_state": ["The learned potential PET-MAD, first guess at the structure, which DFT may not use (5 atoms): 10 s on 4 vCPUs (AMD EPYC).", "Our DFT code, r²SCAN single point, 6 runs: from 5 s (5 atoms, 256 k-points, light settings) to 33 s (10 atoms, 128 k-points, spin-polarised, light settings) on 4 vCPUs (Intel Xeon), summing to 91 s.", "Our DFT code, r²SCAN relaxation, 2 runs (5 atoms): 9 s (500 k-points, 3 steps) and 10 s (256 k-points, 4 steps) on 4 vCPUs (Intel Xeon).", "Our DFT code, r²SCAN single point with band energies (5 atoms, 256 k-points, bands at 55 k-points): 8 s on 4 vCPUs (Intel Xeon).", "Our DFT code, r²SCAN single point with density of states (5 atoms, 5×5×5 k-mesh, 10×10×10 k-mesh for the density of states): 7 s on 4 vCPUs (Intel Xeon).", "Our DFT code, r²SCAN+SOC single point with density of states (5 atoms, 5×5×5 k-mesh, 10×10×10 k-mesh for the density of states): 8 s on 16 vCPUs (Intel Xeon).", "Together these used 11 vCPU-minutes."]}}